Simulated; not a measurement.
{"formula": "NaLi2TaO4", "space_group": "I-42m", "property": "Bader charges", "method": {"name": "r²SCAN, with Bader's analysis of the density", "program": "our DFT code", "known_error": "In our tests on over 100 crystals, our DFT code's and VASP's mean charges of an element differed by 0.01 e in the median, and by about 0.3 e at most, in perchlorates, where our DFT code's match a calculation with all the electrons."}, "notes": ["A Bader charge is not an oxidation state: in a salt it's usually smaller, and in an alloy it also counts how the atoms share the space.", "Our own script averages the atoms' charges, and gives any maximum of the density on a bond between two like atoms of a non-metal or metalloid to those atoms.", "The values leave out spin–orbit coupling.", "The remaining notes are on the crystal's structure and ground state.", "In a wide-gap oxide of Ti, V, Nb, Ta, Mo or W, the gap in r²SCAN is typically 0 to 15% below the measured edge of absorption, by our tests."], "values": {"mean_charges_e": {"Na": 0.88, "Li": 0.9, "Ta": 2.78, "O": -1.37}, "mean_basin_volumes_Å3": {"Na": 8.4, "Li": 3.1, "Ta": 11.2, "O": 17.3}}, "structure": {"cell": {"a": 5.167, "c": 7.121}, "sites": [["Na", "2a", 0, 0, 0], ["Li", "4d", 0, 0.5, 0.25], ["Ta", "2b", 0, 0, 0.5], ["O", "8i", 0.2114, 0.2114, 0.3552]], "relaxed_in": "r²SCAN", "starting_structure": "a calculated one from the Alexandria database"}, "ground_state": {"method": "r²SCAN", "program": "our DFT code", "energy_above_hull_meV_per_atom": 69, "magnetic_order": "none"}, "run_times": {"this_property": ["Our DFT code, r²SCAN single point with Bader charges (8 atoms, 384 k-points): 5 s on 4 vCPUs (AMD EPYC)."]}}